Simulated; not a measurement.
{"formula": "RbRh5S8", "space_group": "C2/m", "property": "band gap under pressure", "method": {"name": "r²SCAN, from cells of slightly less and more volume with the shape and atoms relaxed, at 0 K", "program": "dft", "known_error": "In our tests of r²SCAN on nine mostly stiff crystals without moments, the gap's dE/d ln V was on average 1.0 eV from the measured one and its dE/dP 7 meV per GPa, though a soft crystal's error per GPa can be many times that."}, "caution": "Some of these results are doubtful; see the notes after them.", "structure": {"cell": {"a": 18.148, "b": 3.513, "c": 8.642, "beta": 106.42}, "sites": [["Rb", "2a", 0, 0, 0], ["Rh", "2d", 0, 0.5, 0.5], ["Rh", "4i", 0.1589, 0, 0.4688], ["Rh", "4i", 0.2023, 0, 0.8281], ["S", "4i", 0.0785, 0, 0.6334], ["S", "4i", 0.2622, 0, 0.3457], ["S", "4i", 0.3242, 0, 0.017], ["S", "4i", 0.4149, 0, 0.669]], "relaxed_in": "r²SCAN", "starting_structure": "a calculated one from the Alexandria database"}, "values": {"gap_slope_with_pressure_meV_per_GPa": -43.1, "gap_slope_with_log_volume_eV": 3.06, "least_direct_gap_slope_with_log_volume_eV": 0.87, "hydrostatic_bulk_modulus_GPa": 71.1}, "ground_state": {"method": "r²SCAN", "program": "dft", "energy_above_hull_meV_per_atom": 0, "band_gap_eV": 0.68, "magnetic_order": "none"}, "notes_on_the_results": {"notes": ["With 2% less and more volume (steps of 0.02 in ln V), and the shape and atoms relaxed, the pressure changes by +1.49 and −1.36 GPa, which is a bulk modulus of 71.1 GPa. Each 1% of volume changes a by 0.38%, b by 0.14% and c by 0.64%, and the angles too.", "The r²SCAN gap changes by −67 meV when squeezed and by +56 meV when stretched, so dE/d ln V is 3.06 eV and dE/dP is −43.1 meV per GPa.", "The least direct gap changes by −19 meV when squeezed and by +16 meV when stretched, so its dE/d ln V is 0.87 eV and its dE/dP is −12.2 meV per GPa.", "A slope of under 1 eV in the volume is within the method's error, so even its sign is unsure.", "The remaining notes are on the crystal's structure and ground state.", "At its size, the gap in r²SCAN is typically 20 to 40% too narrow, by our tests, and can be under half the real one."]}, "run_times": {"this_property": ["r²SCAN relaxation in a fixed cell, 9 runs (14 atoms, 192 k-points): from 15 s (3 steps) to 32 s (5 steps) on 16 vCPUs (Intel Xeon), summing to 3.4 min.", "r²SCAN single point with band energies, 3 runs (14 atoms, 96 k-points, bands at 47 k-points): 9 to 12 s each on 16 vCPUs (Intel Xeon), summing to 30 s.", "Together these used 63 vCPU-minutes."]}}